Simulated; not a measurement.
{"formula": "Ba2AgGeSi2", "space_group": "Fmmm", "property": "relaxed structure and formation energy", "method": {"name": "r²SCAN", "program": "dft", "known_error": "On alloys and other crystals with few anions or none in our tests, it missed measured formation enthalpies by 0.05 eV per atom and volumes by 1.5% on average. Its competing phases and elements may have used any of our builds. Put on one zero, their energies agreed within 0.13 meV per atom in nine of ten, but about one magnetic run in fifty ended in another state."}, "notes": ["A learned potential took the relaxation's first steps, and DFT finished it. No distortion of lower symmetry was looked for, except any that an order of spins or orbitals brings, so the crystal may be unstable against one.", "The hull is built from a list of measured and predicted phases of these elements, in the same method. Most of those were relaxed by a learned potential and then loosely by DFT, which in a few left the potential's cell as it was.", "In our tests the cohesive energies of 22 transition metals missed by 0.4 eV per atom on average, and a compound carries its elements' errors in proportion.", "The states at the Fermi level are averaged over about 0.1 eV.", "A label such as Ba1 counts that element's sites, in the structure's order.", "The formation energy is relative to bcc Ba, fcc Ag, diamond Ge and diamond Si.", "Our list of phases has no other structure of this formula, so none was compared."], "values": {"formation_energy_eV_per_atom": -0.548, "energy_above_hull_meV_per_atom": 4, "cohesive_energy_eV_per_atom": 3.91, "band_gap_eV": 0.0, "states_at_fermi_level_per_eV_per_atom": 0.17, "unenhanced_sommerfeld_coefficient_mJ_per_K2_per_mol_of_atoms": 0.4, "density_g_per_cm3": 5.21, "volume_Å3_per_atom": 27.16, "magnetic_order": "none", "dimensions_of_bonding": 3, "is_polar": false, "nearest_neighbours_Å": {"Si–Si": 2.38, "Ge–Si": 2.45, "Ag–Si": 2.55, "Ba–Ge": 3.44, "Ba–Ag": 3.51}, "neighbours": {"Ba1": "4 Ag at 3.56 Å, 4 Ge at 3.57 Å, 4 Si at 3.58 Å and 6 Ba (4 at 4.34 and 2 at 4.35 Å)", "Ba2": "2 Ge at 3.44 Å, 8 Si (4 at 3.45 and 4 at 3.58 Å), 2 Ag at 3.51 Å and 6 Ba (4 at 4.34 and 2 at 4.35 Å)", "Ag": "2 Si at 2.55 Å, 1 Ge at 2.67 Å and 6 Ba (2 at 3.51 and 4 at 3.56 Å)", "Ge": "2 Si at 2.45 Å, 1 Ag at 2.67 Å and 6 Ba (2 at 3.44 and 4 at 3.57 Å)", "Si": "1 Si at 2.38 Å, 1 Ge at 2.45 Å, 1 Ag at 2.55 Å and 6 Ba (2 at 3.45 and 4 at 3.58 Å)"}, "lowest_mixture_of_other_formulas": [{"formula": "Ba2AgSi3", "space_group": "Fddd", "share_of_atoms": 0.667, "formation_energy_eV_per_atom": -0.518, "structure_is_from": "the Materials Project"}, {"formula": "Ba2AgGe3", "space_group": "Fddd", "share_of_atoms": 0.333, "formation_energy_eV_per_atom": -0.621, "structure_is_by_analogy": true}], "energy_above_that_mixture_meV_per_atom": 4}, "structure": {"cell": {"a": 8.706, "b": 9.959, "c": 15.036}, "sites": [["Ba", "8f", 0.25, 0.25, 0.25], ["Ba", "8h", 0, 0.2458, 0], ["Ag", "8i", 0, 0, 0.3385], ["Ge", "8i", 0, 0, 0.1608], ["Si", "16n", 0.2561, 0, 0.421]], "relaxed_in": "r²SCAN", "before_relaxation": {"source": "a guess, made by putting other elements into a known structure and scaling its cell", "space_group": "Fmmm", "cell": {"a": 8.642, "b": 10.211, "c": 14.95}, "sites": [["Ba", "8f", 0.25, 0.25, 0.25], ["Ba", "8h", 0, 0.2435, 0], ["Ag", "8i", 0, 0, 0.3376], ["Ge", "8i", 0, 0, 0.1661], ["Si", "16n", 0.2445, 0, 0.4183]]}}, "notes_on_the_results": {"notes": ["No moments survive from a start with parallel spins.", "It has no gap, as the valence and conduction bands overlap, by at least 0.35 eV."]}, "run_times": {"relaxation_and_ground_state": ["The learned potential PET-MAD, first guess at the structure, which DFT may not use (12 atoms): 13 s on 4 vCPUs (AMD EPYC).", "r²SCAN single point, 3 runs (12 atoms): from 12 s (96 k-points, light settings) to 23 s (96 k-points, spin-polarised, light settings) on 4 vCPUs (AMD EPYC), summing to 53 s.", "r²SCAN single point (12 atoms, 288 k-points): 11 s on 16 vCPUs (AMD EPYC).", "r²SCAN relaxation (12 atoms, 128 k-points, 5 steps): 15 s on 16 vCPUs (AMD EPYC).", "r²SCAN single point with band energies, 2 runs (12 atoms, 144 k-points): 17 s (bands at 137 k-points) and 23 s (bands at 416 k-points) on 16 vCPUs (AMD EPYC).", "r²SCAN single point with band energies, 2 runs (12 atoms, 144 k-points): 20 s (bands at 8 k-points) and 21 s (bands at 25 k-points) on 4 vCPUs (AMD EPYC).", "Together these used 25 vCPU-minutes."]}}